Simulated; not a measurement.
{"formula": "TlAgTe2", "space_group": "I-4m2", "property": "formation and cohesive energy", "units": {"formation energy": "eV per atom", "cohesive energy": "eV per atom"}, "notes": ["These energies are for 0 K, without zero-point motion, and without spin–orbit coupling unless their method names it.", "The starting structure is a calculated one from the Materials Project, with 4 atoms in the primitive cell.", "A method without structure_from relaxed the crystal itself. Its time sums all of its runs on this crystal, with any search of magnetic orders. A method with structure_from starts from that ground state, whose runs its time leaves out, and so does one with relaxed_again_from, which then relaxes the crystal by its own method. Runs on elements and free atoms, which many crystals share, are mostly left out too. Machines differ, so like runs' times can differ severalfold. K-points are counted before symmetry."], "caution": "Some of these results are doubtful; see the notes after them.", "calculated": {"the local density approximation": [{"method": "LDA", "program": "our DFT code", "notes": ["Its PAW files were made for PBE, and in tests two programs' LDA formation energies typically differed by 0.01 eV per atom, and by 0.02 in oxides."], "values": {"formation energy": 0.016}, "vCPU_hours": 0.42, "longest_run": "Our DFT code, LDA relaxation (4 atoms, 2,048 k-points, 10 steps): 73 s on 16 vCPUs (Intel Xeon)"}], "GGAs": [{"method": "AM05", "program": "VASP 6.6.1", "values": {"formation energy": -0.008}}, {"method": "BLYP", "program": "our DFT code", "values": {"formation energy": -0.048}, "vCPU_hours": 0.43, "longest_run": "Our DFT code, BLYP relaxation (4 atoms, 1,600 k-points, 10 steps): 62 s on 16 vCPUs (Intel Xeon)"}, {"method": "PBE", "program": "VASP 6.6.1", "values": {"formation energy": -0.032}}, {"method": "PBE", "program": "our DFT code", "values": {"formation energy": -0.033}, "vCPU_hours": 0.23, "longest_run": "Our DFT code, PBE relaxation (4 atoms, 2,048 k-points, 6 steps): 29 s on 16 vCPUs (AMD EPYC)"}, {"method": "PBEsol", "program": "our DFT code", "values": {"formation energy": -0.004}, "vCPU_hours": 0.64, "longest_run": "Our DFT code, PBEsol relaxation (4 atoms, 2,048 k-points, 14 steps): 2.0 min on 16 vCPUs (Intel Xeon)"}, {"method": "PBEsol", "program": "VASP 6.6.1", "values": {"formation energy": -0.005}}, {"method": "revPBE", "program": "our DFT code", "values": {"formation energy": -0.043}, "vCPU_hours": 0.22, "longest_run": "Our DFT code, revPBE relaxation (4 atoms, 324 k-points, 9 steps): 58 s on 4 vCPUs (Intel Xeon)"}, {"method": "RPBE", "program": "our DFT code", "values": {"formation energy": -0.035}, "vCPU_hours": 0.3, "longest_run": "Our DFT code, RPBE relaxation (4 atoms, 1,944 k-points, 6 steps): 46 s on 16 vCPUs (Intel Xeon)"}], "GGAs with dispersion forces": [{"method": "BEEF-vdW", "program": "VASP 6.6.1", "values": {"formation energy": -0.038}}, {"method": "optB86b-vdW", "program": "VASP 6.6.1", "values": {"formation energy": -0.014}}, {"method": "optB88-vdW", "program": "VASP 6.6.1", "values": {"formation energy": -0.027}}, {"method": "PBE+D3", "program": "our DFT code", "values": {"formation energy": -0.006}, "vCPU_hours": 0.3, "longest_run": "Our DFT code, PBE+D3 relaxation (4 atoms, 324 k-points, 14 steps): 43 s on 4 vCPUs (AMD EPYC)"}, {"method": "rev-vdW-DF2", "program": "VASP 6.6.1", "values": {"formation energy": -0.018}}, {"method": "revPBE+D3", "program": "our DFT code", "values": {"formation energy": 0.006}, "vCPU_hours": 0.3, "longest_run": "Our DFT code, revPBE+D3 relaxation (4 atoms, 324 k-points, 12 steps): 78 s on 4 vCPUs (Intel Xeon)"}, {"method": "rVV10", "program": "VASP 6.6.1", "values": {"formation energy": -0.016}}, {"method": "vdW-DF-cx", "program": "VASP 6.6.1", "values": {"formation energy": -0.007}}, {"method": "vdW-DF2", "program": "VASP 6.6.1", "values": {"formation energy": -0.067}}, {"method": "vdW-DF3-opt2", "program": "VASP 6.6.1", "values": {"formation energy": -0.015}}], "meta-GGAs": [{"method": "LAK", "program": "VASP 6.6.1", "values": {"formation energy": -0.044}}, {"method": "MS2", "program": "VASP 6.6.1", "values": {"formation energy": -0.008}}, {"method": "OFR2", "program": "VASP 6.6.1", "notes": ["In our tests this functional took one or more elements, which it isn't run on, to energies that seem too low by over 0.1 eV per atom. A compound could do the same."], "values": {"formation energy": -0.033}}, {"method": "revTPSS", "program": "VASP 6.6.1", "notes": ["In our tests this functional took one or more elements, which it isn't run on, to energies that seem too low by over 0.1 eV per atom. A compound could do the same."], "values": {"formation energy": 0.002}}, {"method": "r²SCAN", "program": "our DFT code", "values": {"formation energy": -0.045, "cohesive energy": 2.42}, "vCPU_hours": 0.42, "longest_run": "Our DFT code, r²SCAN relaxation (4 atoms, 324 k-points, 9 steps): 1.8 min on 4 vCPUs (Intel Xeon)"}, {"method": "r²SCAN", "program": "VASP 6.6.1", "values": {"formation energy": -0.047, "cohesive energy": 2.42}}, {"method": "r²SCAN", "program": "ABINIT 10.8.3", "values": {"formation energy": -0.045}}, {"method": "r²SCAN+D3", "program": "our DFT code", "values": {"formation energy": -0.034}, "vCPU_hours": 0.32, "longest_run": "Our DFT code, r²SCAN+D3 relaxation (4 atoms, 324 k-points, 9 steps): 47 s on 4 vCPUs (AMD EPYC)"}, {"method": "r²SCAN+D4", "program": "our DFT code", "values": {"formation energy": -0.041}, "vCPU_hours": 0.37, "longest_run": "Our DFT code, r²SCAN+D4 relaxation (4 atoms, 2,048 k-points, 5 steps): 51 s on 16 vCPUs (Intel Xeon)"}, {"method": "r²SCAN+rVV10", "program": "our DFT code", "values": {"formation energy": -0.035, "cohesive energy": 2.67}, "vCPU_hours": 0.53, "longest_run": "Our DFT code, r²SCAN+rVV10 relaxation (4 atoms, 324 k-points, 9 steps): 2.2 min on 4 vCPUs (Intel Xeon)"}, {"method": "r²SCAN-L", "program": "VASP 6.6.1", "notes": ["In our tests this functional took one or more elements, which it isn't run on, to energies that seem too low by over 0.1 eV per atom. A compound could do the same."], "values": {"formation energy": -0.058}}, {"method": "SCAN", "program": "VASP 6.6.1", "values": {"formation energy": -0.017}}, {"method": "r²SCAN+rVV10, corrected for spin–orbit coupling", "program": "our DFT code", "structure_from": "r²SCAN+rVV10", "spin_orbit_shift_from": {"formation energy": "r²SCAN+rVV10+SOC in our DFT code"}, "values": {"formation energy": -0.011}, "vCPU_hours": 0.19, "longest_run": "Our DFT code, r²SCAN+rVV10+SOC single point with density of states (4 atoms, 1,152 k-points): 42 s on 16 vCPUs (Intel Xeon)"}, {"method": "r²SCAN, corrected for spin–orbit coupling", "program": "our DFT code", "structure_from": "r²SCAN", "spin_orbit_shift_from": {"formation energy": "r²SCAN+SOC in our DFT code"}, "values": {"formation energy": -0.022}, "vCPU_hours": 0.14, "longest_run": "Our DFT code, r²SCAN+SOC single point with density of states (4 atoms, 1,152 k-points): 31 s on 16 vCPUs (AMD EPYC)"}], "hybrid functionals": [{"method": "B3LYP", "program": "our DFT code", "values": {"formation energy": -0.018}, "vCPU_hours": 5.4, "longest_run": "Our DFT code, B3LYP relaxation (4 atoms, 243 k-points, 5 steps): 11 min on 16 vCPUs (Intel Xeon)"}, {"method": "HSE06", "program": "our DFT code", "values": {"formation energy": -0.035}, "vCPU_hours": 4.3, "longest_run": "Our DFT code, HSE06 relaxation (4 atoms, 243 k-points, 6 steps): 11 min on 16 vCPUs (Intel Xeon)"}, {"method": "HSE06", "program": "VASP 6.6.1", "values": {"formation energy": -0.035}}, {"method": "HSE06+D3", "program": "our DFT code", "values": {"formation energy": -0.014}, "vCPU_hours": 2.5, "longest_run": "Our DFT code, HSE06+D3 relaxation (4 atoms, 243 k-points, 6 steps): 3.9 min on 16 vCPUs (Intel Xeon)"}, {"method": "HSEsol", "program": "our DFT code", "values": {"formation energy": -0.019}, "vCPU_hours": 2.4, "longest_run": "Our DFT code, HSEsol relaxation (4 atoms, 243 k-points, 5 steps): 2.8 min on 16 vCPUs (AMD EPYC)"}, {"method": "PBE0", "program": "our DFT code", "values": {"formation energy": -0.027}, "vCPU_hours": 3.5, "longest_run": "Our DFT code, PBE0 relaxation (4 atoms, 243 k-points, 5 steps): 4.7 min on 16 vCPUs (Intel Xeon)"}, {"method": "r²SCAN0", "program": "our DFT code", "values": {"formation energy": -0.034}, "vCPU_hours": 4.4, "longest_run": "Our DFT code, r²SCAN0 relaxation (4 atoms, 243 k-points, 5 steps): 9.5 min on 16 vCPUs (Intel Xeon)"}, {"method": "r²SCANh", "program": "our DFT code", "values": {"formation energy": -0.043}, "vCPU_hours": 4.3, "longest_run": "Our DFT code, r²SCANh relaxation (4 atoms, 243 k-points, 5 steps): 8.2 min on 16 vCPUs (Intel Xeon)"}, {"method": "HSE06, corrected for spin–orbit coupling", "program": "our DFT code", "structure_from": "HSE06", "spin_orbit_shift_from": {"formation energy": "r²SCAN+SOC in our DFT code"}, "values": {"formation energy": -0.012}, "vCPU_hours": 0.13, "longest_run": "Our DFT code, r²SCAN+SOC single point with density of states (4 atoms, 1,152 k-points): 30 s on 16 vCPUs (AMD EPYC)"}]}, "notes_on_the_results": {"notes": ["This structure dates from 1964 and is doubtful: its published cell changes greatly when it is relaxed."]}}